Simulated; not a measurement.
{"formula": "C16H8Cl2Cu2N4O2", "space_group": "P-1", "property": "relaxed structure and formation energy", "method": {"name": "r²SCAN+rVV10", "program": "dft", "known_error": "On molecular and organic crystals with hydrogen in our tests, none with a Hubbard U, it put 14 formation energies 0.1 eV per atom below their measured enthalpies, and made volumes 5% too small, on average. Its competing phases and elements may have used one too. Put on one zero, their energies agreed within 0.13 meV per atom in nine of ten, but about one magnetic run in fifty ended in another state."}, "notes": ["The hull is built from a list of measured and predicted phases of these elements, in the same method. Most of those were relaxed by a learned potential and then loosely by DFT, which in a few left the potential's cell as it was.", "In our tests the cohesive energies of 22 transition metals missed by 0.4 eV per atom on average, and a compound carries its elements' errors in proportion.", "The formation energy leaves out zero-point energy, which matters with so much hydrogen.", "An organic compound can lie far above the hull and still keep, since its bonds change only over high barriers.", "The groups are judged by their atoms' distances, and leave out bonds to metals.", "A label such as C1 counts that element's sites, in the structure's order.", "The formation energy is relative to fcc Cu, graphite, O₂ molecules, N₂ molecules, H₂ molecules and Cl₂ molecules.", "Our list of phases has no other structure of this formula, so none was compared.", "r²SCAN binds monovalent Cu in halides too weakly against divalent Cu and the metal, by 0.3 to 0.5 eV for each Cu atom in our tests against measurement. So it makes the real CuCl, CuBr and CuI unstable, and halides with less Cu too stable.", "r²SCAN+rVV10 puts Cu's and Ag's filled d levels too high, so such a compound's gap is typically 0.6 to 1.1 eV too narrow, and can close."], "caution": "Some of these results are doubtful; see the notes after them.", "structure": {"cell": {"a": 3.638, "b": 9.026, "c": 10.893, "alpha": 77.35, "beta": 90.7, "gamma": 87.39}, "sites": [["Cu", "2i", 0.1448, 0.0665, 0.3527], ["C", "2i", 0.0159, 0.4991, 0.2262], ["C", "2i", 0.0565, 0.3025, 0.6566], ["C", "2i", 0.1021, 0.45, 0.6669], ["C", "2i", 0.1145, 0.7946, 0.2459], ["C", "2i", 0.178, 0.5959, 0.1301], ["C", "2i", 0.3443, 0.984, 0.1179], ["C", "2i", 0.3757, 0.8614, 0.0589], ["C", "2i", 0.4586, 0.1372, 0.0603], ["O", "2i", 0.4056, 0.2485, 0.108], ["N", "2i", 0.1894, 0.9435, 0.2319], ["N", "2i", 0.2271, 0.7414, 0.1413], ["H", "2i", 0.0222, 0.6166, 0.7818], ["H", "2i", 0.1506, 0.2589, 0.5768], ["H", "2i", 0.2356, 0.5286, 0.5934], ["H", "2i", 0.2743, 0.5674, 0.0444], ["Cl", "2i", 0.3544, 0.8259, 0.5786]], "relaxed_in": "r²SCAN+rVV10", "before_relaxation": {"source": "a measured one from the Crystallography Open Database", "space_group": "P-1", "cell": {"a": 3.806, "b": 9.024, "c": 11.019, "alpha": 76.63, "beta": 89.85, "gamma": 85.58}, "sites": [["Cu", "2i", 0.1767, 0.0592, 0.3658], ["C", "2i", 0.015, 0.5051, 0.2261], ["C", "2i", 0.0573, 0.2965, 0.658], ["C", "2i", 0.1034, 0.442, 0.6685], ["C", "2i", 0.113, 0.7991, 0.2448], ["C", "2i", 0.1758, 0.5986, 0.132], ["C", "2i", 0.3467, 0.984, 0.1183], ["C", "2i", 0.3716, 0.864, 0.0604], ["C", "2i", 0.4671, 0.1375, 0.0596], ["O", "2i", 0.4239, 0.2481, 0.1042], ["N", "2i", 0.1922, 0.9462, 0.2315], ["N", "2i", 0.2224, 0.7448, 0.1415], ["H", "2i", 0.0179, 0.5944, 0.7787], ["H", "2i", 0.1364, 0.2621, 0.5887], ["H", "2i", 0.2148, 0.5075, 0.6049], ["H", "2i", 0.2531, 0.5645, 0.0623], ["Cl", "2i", 0.3406, 0.8258, 0.5776]]}}, "values": {"formation_energy_eV_per_atom": -0.14, "energy_above_hull_meV_per_atom": 234, "cohesive_energy_eV_per_atom": 5.37, "band_gap_eV": 0.26, "gap_is_direct": false, "least_direct_gap_eV": 0.47, "density_g_per_cm3": 2.32, "volume_Å3_per_atom": 10.25, "magnetic_order": "none", "covalent_groups_of_non_metals_per_formula_unit": {"C16H8N4O2": 1}, "dimensions_of_bonding": 1, "is_polar": false, "nearest_neighbours_Å": {"C–H": 1.08, "C–O": 1.24, "C–N": 1.35, "Cu–N": 1.9, "Cu–Cl": 2.23}, "neighbours": {"Cu": "1 N at 1.90 Å and 3 Cl (1 at 2.23, 1 at 2.29 and 1 at 2.97 Å) [CuNCl₃, with angles of 81 to 130°]", "C1, C2 and C3": "1 H at 1.08 Å and 2 C at 1.37 to 1.41 Å (C–C–C 118 to 121°)", "C4": "2 N at 1.36 and 1.39 Å and 1 C at 1.39 Å", "C5": "1 H at 1.08 Å, 1 N at 1.36 Å and 1 C at 1.37 Å (N–C–C 119°)", "C6 and C7": "1 N at 1.35 to 1.38 Å and 2 C at 1.40 to 1.47 Å", "C8": "1 O at 1.24 Å and 2 C at 1.44 and 1.47 Å", "O": "1 C at 1.24 Å", "N1": "2 C at 1.35 and 1.36 Å (106° apart) and 1 Cu at 1.90 Å", "N2": "3 C (1 at 1.36, 1 at 1.38 and 1 at 1.39 Å)", "H1, H2, H3 and H4": "1 C at 1.08 Å", "Cl": "3 Cu (1 at 2.23, 1 at 2.29 and 1 at 2.97 Å, the nearest two 107° apart)"}, "shortest_distances_of_other_pairs_Å": {"Cu–C": 2.91, "Cu–O": 3.0, "Cu–Cu": 3.37}, "lowest_mixture_of_other_formulas": [{"formula": "C", "share_of_atoms": 0.441}, {"formula": "NH4Cl", "space_group": "P-43m", "share_of_atoms": 0.353, "formation_energy_eV_per_atom": -0.706, "structure_is_from": "the Materials Project"}, {"formula": "CO2", "space_group": "Pa-3", "share_of_atoms": 0.088, "formation_energy_eV_per_atom": -1.384, "structure_is_from": "the Materials Project"}, {"formula": "N2", "space_group": "P4_2/mnm", "share_of_atoms": 0.059, "formation_energy_eV_per_atom": -0.047, "structure_is_from": "the Materials Project"}, {"formula": "Cu", "share_of_atoms": 0.059}], "energy_above_that_mixture_meV_per_atom": 234}, "measured": ["Measured at 291 K: a = 3.806 Å, b = 9.024 Å, c = 11.019 Å, α = 76.63°, β = 89.85° and γ = 85.58° (Yong et al., CrystEngComm, 2012; COD 7214755). The relaxed volume is 5.0% smaller. In the measured cell, the relaxed fractional coordinates put every atom within 0.23 Å of its measured place. One C atom's nearest O in the measured crystal lies at 1.21 Å, and in the relaxed one those two lie 1.24 Å apart. Either the calculation or the measurement may be at fault, since published coordinates are often much less sure than the cell.", "Measured: volume 10.80 Å³/atom (291 K, diffraction)."], "notes_on_the_results": {"notes": ["DFT reaches this structure both by itself and after a learned potential has taken the relaxation's first steps. No distortion of lower symmetry was looked for, except any that an order of spins or orbitals brings, so the crystal may be unstable against one.", "With a gap as narrow as this crystal's, r²SCAN+rVV10 can put the wrong valley lowest, as it does in Ge.", "Its volume ends 5% smaller than in the measured structure from which it began. The calculation leaves out thermal and zero-point expansion.", "Through its 1 N and 3 Cl, Cu shares edges with 2 Cu, and corners with 2 Cu (Cu–Cl–Cu 107°). That count leaves out C and O.", "The strongest bonds, judged by their lengths, form chains, and the shortest contact between those is H–H at 2.34 Å. Between atoms other than H it is Cu–Cl at 2.97 Å.", "No moments survive from a start with parallel spins.", "The band gap is indirect, from Γ to the zone-boundary point k = (0.5, 0, −0.5). The least direct gap lies at a point near k = (−0.07, 0.53, 0.2). Here k is in the reciprocal axes of the conventional cell."]}, "run_times": {"relaxation_and_ground_state": ["The learned potential PET-MAD, first guess at the structure, which DFT may not use (34 atoms): 17 s on 4 vCPUs (Intel Xeon).", "r²SCAN+rVV10 single point, 6 runs (34 atoms): from 9 s (40 k-points, light settings) to 26 s (128 k-points) on 16 vCPUs (AMD EPYC), summing to 86 s.", "r²SCAN+rVV10 relaxation, 5 runs (34 atoms): from 13 s (60 k-points, 2 steps) to 31 s (60 k-points, 13 steps) on 16 vCPUs (AMD EPYC), summing to 93 s.", "r²SCAN+rVV10 single point with band energies, 2 runs (34 atoms, 72 k-points): 14 s (bands at 29 k-points) and 28 s (bands at 193 k-points) on 16 vCPUs (AMD EPYC).", "Together these used 60 vCPU-minutes."]}}